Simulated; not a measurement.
{"formula": "K3YF6", "space_group": "P2_1/c", "property": "the optical frequencies, with the atoms that move in each", "method": {"name": "lattice dynamics at Γ, starting from the crystal as relaxed in r²SCAN+rVV10", "program": "our DFT code", "run_in": "r²SCAN+rVV10", "as_run": ["Our DFT code calculated the vibrations at Γ from displacements in r²SCAN+rVV10, for the relaxed crystal."], "in_general": "The harmonic frequencies at the zone centre of the primitive cell are calculated in the ground state's own method and magnetic order, for a metal or an insulator. They leave out the longitudinal shift, anharmonicity and the rest of the zone, so they can't show that a crystal is stable. Against 15 or more crystals' measurements, r²SCAN's and HSE06's highest frequency was typically 2 or 3% off, more if soft. Our DFT code gives the force constants, or VASP the forces on displaced atoms, from which our own scripts take them. The scripts impose the crystal's symmetry and the acoustic sum rule, and find the modes."}, "notes": ["Our DFT code calculated the vibrations at Γ from displacements in r²SCAN+rVV10, for the relaxed crystal."], "structure": {"cell": {"a": 6.244, "b": 6.542, "c": 10.684, "beta": 124.03}, "sites": [["K", "2a", 0, 0, 0], ["K", "4e", 0.2217, 0.058, 0.7432], ["Y", "2d", 0.5, 0, 0.5], ["F", "4e", 0.168, 0.1783, 0.4486], ["F", "4e", 0.2515, 0.7312, 0.4227], ["F", "4e", 0.3974, 0.0639, 0.2734]], "relaxed_in": "r²SCAN+rVV10", "starting_structure": "a calculated one from the Materials Project"}, "values": {"lowest_optical_vibration_at_Γ_in_cm⁻¹": 36, "highest_vibration_at_Γ_without_the_longitudinal_shift_in_cm⁻¹": 470}, "notes_on_the_results": {"notes": ["Optical vibrations at Γ in cm⁻¹, each with the element that has the largest share of its kinetic energy: 36 (51% F), 51 (55% F), 60 (77% F), 63 (59% F), 72 (35% K), 75 (85% F), 81 (64% K), 84 (41% K), 93 (54% K), 97 (63% F), 103 (61% F), 106 (66% F), 109 (82% K), 112 (70% K), 116 (48% K), 116 (49% K), 125 (60% K), 132 (53% F), 134 (53% K), 137 (66% F), 140 (70% K), 149 (47% K), 152 (58% K), 155 (80% K), 162 (47% K), 163 (52% K), 163 (61% F), 168 (42% K), 168 (45% F), 183 (47% K), 186 (60% K), 189 (42% K), 198 (73% F), 200 (73% F), 203 (85% F), 216 (98% F), 217 (61% F), 223 (88% F), 225 (98% F), 226 (59% F), 232 (88% F), 232 (52% F), 239 (49% F), 245 (99% F), 251 (71% F), 371 (100% F), 380 (100% F), 382 (75% F), 382 (100% F), 386 (75% F), 390 (74% F), 404 (73% F), 405 (99% F), 408 (74% F), 419 (70% F), 467 (100% F), 470 (100% F). In a polar crystal these are the transverse frequencies.", "Each element's frequency in cm⁻¹, if one of its atoms moved in every primitive cell, all in step, with the other atoms held, as a root mean square over sites and directions: K 145, Y 237 and F 261. The root mean square of all the frequencies at Γ, with the three acoustic ones as zero, is 230 cm⁻¹."]}, "run_times": {"this_calculation": ["Our DFT code, r²SCAN+rVV10 finite-difference Γ-point phonons with their ground state (20 atoms, 24 k-points): 2.4 min on 16 vCPUs (Intel Xeon)."]}}